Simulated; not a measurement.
{"material": "amorphous Sn₆₉Zn₂₅Ga₆ oxide", "nominal_atomic_percent": {"Ga": 2.21, "O": 63.24, "Sn": 25.37, "Zn": 9.19}, "how_its_cells_were_made": "The learned potential PET-MAD-S 1.6 cooled 6 melts of about 98 atoms (starting temperature 3300 to 4100 K) at 72 to 220 K/ps, with its pressure corrected to DFT's, to 45% of their starting temperature, and then to 300 K in a few ps. VASP, in r²SCAN+rVV10 without spin, then relaxed each glass's atoms and volume at 0 K. Springs kept the hot anions from pairing. So fast a quench leaves more disorder than a real glass has, and the composition may really crystallise or unmix.", "cells": 6, "density": {"method": "The volume that VASP's r²SCAN+rVV10 gave after the learned potential's quench.", "known_error": "It was 4% from the measured density (root mean square) in 45 oxide glasses and dense films.", "g_per_cm3": 6.44}, "thermal_conductivity": {"method": "Calculated by the harmonic theory of Allen and Feldman, in r²SCAN+rVV10 without spin, by our plane-wave PAW DFT code. That relaxed each cell's atoms again at its volume, to 0.003 eV/Å, and found its force constants by perturbation theory, at 500 eV and Γ. They were interpolated to 4×4×4 wavevectors, with the long-ranged forces of the Born charges. A mode's diffusivity sums its couplings to the others by the heat flux, and we gave that sum's delta function a Gaussian's standard deviation of 1.1 meV, which is four spacings of the lower half of the modes. The modes have Bose–Einstein statistics, and the structure is frozen at every temperature. Anharmonicity, the long free paths of sound waves, any electrons' heat and a film's interfaces are left out.", "known_error": "It usually reads low, and it failed its check on films. For about 55 bulk oxide glasses at room temperature, it gave a median 0.8 of the measured value, and 0.65 to 1.1 for eight in ten. About a quarter of those were measured as diffusivities, which we multiplied by our own heat capacities. For 19 oxide and nitride films the median was 0.8 too, but that range was 0.5 to 1.6, and it predicted the changes between one laboratory's films no better than assuming none. In–Zn and In–Ga–Zn oxides read 0.45 to 0.75, and no oxide of Hf or Zr could be checked. Other temperatures are nearly unchecked, and the cold values can be much lower still, as Si₃N₄'s was at 100 K.", "numerical_tests": "In tests on three to fourteen oxide cells each, other k-points, a higher cutoff or HSE06 moved the value at 300 K by under 2%. Twice the atoms moved Al₂O₃'s by 2%, and SiO₂'s by −1 ± 8%. VASP's force constants, with our own sum, agreed within 3% in two cells.", "at_300_k_w_per_m_k": 0.827, "its_standard_error_over_the_cells": 0.01, "by_cell_at_300_k_w_per_m_k": {"1": 0.837, "2": 0.829, "3": 0.832, "4": 0.873, "5": 0.805, "6": 0.789}, "thermal_diffusivity_at_300_k_mm2_per_s": 0.323, "by_temperature_w_per_m_k": {"100 K": 0.445, "150 K": 0.596, "200 K": 0.701, "250 K": 0.775, "300 K": 0.827, "400 K": 0.891, "500 K": 0.926, "600 K": 0.947}}, "minimum_thermal_conductivity": {"method": "Cahill and Pohl's formula, for comparison, with the speeds of sound from Voigt's averages of VASP's r²SCAN+rVV10 elastic constants. For those a learned potential proposed how the ions follow a strain.", "known_error": "For about 75 oxides and nitrides, the value at 300 K was a median 1.0 times the measured one, and 0.7 to 1.6 for eight in ten. Such cells' Young's moduli average about a fifth under the measured ones, so the speeds are probably a tenth low.", "longitudinal_and_transverse_speeds_km_per_s": [5.3, 2.7], "at_300_k_w_per_m_k": 0.98, "at_high_temperature_w_per_m_k": 1.1}, "thermodynamics": {"method": "Our harmonic sums over the same r²SCAN+rVV10 modes of our DFT code, at constant volume.", "known_error": "They weren't checked against measurements. They leave out anharmonicity, expansion, the glass transition and the configurational entropy.", "heat_capacity_j_per_g_k": {"100 K": 0.169, "150 K": 0.251, "200 K": 0.315, "250 K": 0.363, "300 K": 0.397, "400 K": 0.442, "500 K": 0.467, "600 K": 0.482}, "vibrational_entropy_at_300_k_j_per_k_and_mole_of_atoms": 20.2, "zero_point_energy_mev_per_atom": 66.8}, "vibrations": {"method": "Our sums over the same harmonic r²SCAN+rVV10 modes and Allen–Feldman diffusivities of our DFT code, with the cells pooled. A participation ratio is 1 where all atoms share a mode's energy equally.", "known_error": "They weren't checked against measurements. In four cells of various glasses, VASP's wavenumbers agreed within about 5 cm⁻¹ (root mean square). So small a cell describes the lowest band poorly, and overstates a localised mode's participation ratio.", "columns": ["per cent of the modes", "their mean diffusivity in mm²/s", "per cent of the conductivity at 300 K", "their mean participation ratio at Γ", "per cent of the infrared intensity at Γ, by the Born charges of every cell"], "by_wavenumber_per_cm": {"0 to 50": [1.4, 1.013, 5.6, 0.17, 0.2], "50 to 100": [7.6, 0.496, 15.1, 0.27, 1.2], "100 to 150": [10.7, 0.425, 17.9, 0.31, 2.3], "150 to 200": [9.7, 0.385, 14.4, 0.37, 4.3], "200 to 250": [9.3, 0.32, 11.0, 0.4, 6.9], "250 to 300": [8.4, 0.257, 7.6, 0.39, 7.3], "300 to 350": [6.3, 0.211, 4.4, 0.34, 9.1], "350 to 400": [5.4, 0.198, 3.3, 0.25, 10.1], "400 to 450": [6.0, 0.233, 4.0, 0.26, 11.6], "450 to 500": [6.3, 0.259, 4.4, 0.27, 12.7], "500 to 550": [6.1, 0.262, 3.9, 0.27, 10.3], "550 to 600": [5.8, 0.248, 3.2, 0.25, 8.8], "600 to 650": [5.3, 0.233, 2.5, 0.22, 6.3], "650 to 700": [5.0, 0.18, 1.6, 0.17, 4.3], "700 to 750": [3.8, 0.125, 0.8, 0.11, 2.5], "750 to 800": [2.3, 0.054, 0.2, 0.06, 1.5], "800 to 850": [0.5, 0.028, 0.0, 0.03, 0.7], "850 to 900": [0.1, 0.01, 0.0, 0.01, 0.2]}}, "dielectric_response": {"method": "Perturbation theory in r²SCAN+rVV10 by our DFT code, on a shifted 2×2×2 mesh, with the ions' part from the harmonic modes at Γ. One soft mode can dominate that part in a cell, so these are medians over every cell.", "known_error": "These weren't themselves checked against measurements. In 356 oxide cells both constants were a median 2% above those of a method in VASP, whose static constant erred by about 25% against measured oxides. That one was 1.6 to 1.8 times too high for five of nine films with much La or Zr, and only 0.4 to 0.6 of the four highest measured constants, those of Nb₂O₅, SrTa₂O₆, LaLuO₃ and a bismuth borate.", "electronic_dielectric_constant": 4.28, "static_dielectric_constant": 15.1, "mean_born_charges_e": {"Ga": 3.2, "O": -2.08, "Sn": 4.08, "Zn": 2.24}}, "notes_on_the_results": {"remarks": ["1 of the 6 melts showed Bragg peaks at first, and ended amorphous only when cooled again, faster."]}, "run_times": ["r²SCAN+rVV10 relaxation, perturbation theory with a field and Allen–Feldman sums in our DFT code, 6 runs (98 atoms): 595 to 675 s each on 16 vCPUs (AMD EPYC)."]}